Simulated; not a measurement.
{"material": "amorphous Al₈₀Na₂₀ oxide", "family": "silicate glasses and oxynitrides", "design": {"base": "Al", "second": "Na", "second_percent": 20, "third": null, "third_percent": 0, "fourth": null, "fourth_percent": 0, "nitrogen": 0}, "nominal_atomic_percent": {"Al": 34.78, "Na": 8.7, "O": 56.52}, "method": "The learned potential PET-MAD-S 1.6 cooled 6 melts of about 100 atoms (starting temperature 3300 to 3600 K) at 72 to 79 K/ps, with its pressure corrected to DFT's, to 45% of their starting temperature, and then to 300 K in a few ps. r²SCAN+rVV10 then relaxed each glass's atoms and volume at 0 K. Springs kept the hot anions from pairing. So fast a quench leaves more disorder than a real glass has, and the composition may really crystallise or unmix. VASP then calculated the cells in r²SCAN+rVV10 at one k-point, without spin. A cell counts as relaxed if no force is over 0.15 eV/Å. A learned potential proposes how the ions follow a strain or a field, and directions in which it slides are pinned. That can leave one cell's modulus a fifth too high. The moduli are Voigt's averages, an upper bound. Neighbours are counted within 1.32 times the cation's usual distance to its three nearest anions, and their means are over the cations. The mean bond length averages each kind of bond's median. The formation energy is from the elements' crystals and molecules, whose runs had their own cutoff and k-meshes, with no correction. The electrons' responses are plain r²SCAN's. The spectrum is of independent electrons on a finer mesh, with the empty bands raised by HSE06's shift. Tauc's line is fitted where α is 30,000 to 200,000 per cm, and no gap is given where it ends well below the cells' lowest transitions. The index is at 633 nm, from ε∞ in a finite field, with that spectrum's dispersion.", "check_against_measurements": {"summary": "Against measurements on dense films and bulk glasses of oxides and oxynitrides, this method's mean error, and its root-mean-square error in a change, were: density 1% low and 5% (45 cases); Young's modulus 18% low and 21% (29 cases); index 1% high and 3% (34 cases); dielectric constant κ 3% low and 37% (76 cases); Tauc gap 13% low and 23% (31 cases, and 1 with no value). Over amorphous materials of all sorts, they were 1% high and 2% for 50 bond lengths, and 1% high and 13% for 53 coordination numbers. No formation energy or thermal conductivity was compared.", "properties": {"density": {"bar": "met", "least_change_taken_as_resolved": "12%"}, "Young's modulus": {"bar": "missed, with an error in a change of 21% (23% among films), against a bar of 11% and 64% for predicting no change", "least_change_taken_as_resolved": "26%"}, "refractive index": {"bar": "missed, with an error in a change of 4.1% among films, against a bar of 3.5% and 19% for predicting no change", "least_change_taken_as_resolved": "7%"}, "dielectric constant κ": {"bar": "missed, with an error in a change of 37% (45% among films), against a bar of 15% and 90% for predicting no change", "least_change_taken_as_resolved": "57%"}, "Tauc gap": {"bar": "missed, with an error in a change of 23%, against a bar of 9% and 39% for predicting no change", "least_change_taken_as_resolved": "26%"}, "mean bond length": {"bar": "missed, with an error in a change of 2.7% among films, against a bar of 2% and 22% for predicting no change", "least_change_taken_as_resolved": "4%"}, "mean coordination number": {"bar": "missed, with an error in a change of 13% (15% among films), against a bar of 10% and 69% for predicting no change", "least_change_taken_as_resolved": "17%"}}}, "density_g_per_cm3": {"mean": 2.906, "standard_error": 0.045, "cells": 6}, "youngs_modulus_gpa": {"mean": 123.008, "standard_error": 5.79, "cells": 6}, "refractive_index": {"mean": 1.628, "standard_error": 0.01, "cells": 4}, "static_dielectric_constant": {"mean": 8.316, "standard_error": 0.175, "cells": 4}, "tauc_gap_ev": {"mean": 5.284, "standard_error": 0.029, "cells": 4}, "mean_coordination": {"mean": 4.65, "standard_error": 0.07, "cells": 6}, "mean_bond_length_angstrom": {"mean": 1.955, "standard_error": 0.009, "cells": 6}, "formation_energy_ev_per_atom": {"mean": -3.063, "standard_error": 0.004, "cells": 6}, "reuss_lower_bound_on_youngs_modulus_gpa": 116.678, "neighbours": {"Al": {"O": {"number": 4.356, "median_distance_angstrom": 1.795}}, "Na": {"O": {"number": 5.827, "median_distance_angstrom": 2.435}}, "O": {"Al": {"number": 2.68, "median_distance_angstrom": 1.795}, "Na": {"number": 0.896, "median_distance_angstrom": 2.435}}}, "spectrum": {"note": "Near and below the gap it includes the defect states that so fast a quench leaves.", "photon_energy_ev": [4.3, 4.8, 5.3, 5.8, 6.3, 6.8, 7.3, 7.8, 8.3], "epsilon_2": [0.0, 0.0, 0.02, 0.048, 0.178, 0.358, 0.567, 0.769, 0.894]}, "notes_on_the_results": {"remarks": ["HSE06's highest filled and lowest empty levels at Γ, which may be a defect's, lie 4.96, 5.24, 5.31, 5.14 eV apart in the cells. It puts the six levels on each side of the gap 1.12 eV further apart, on average, than r²SCAN does.", "Tauc's line is fitted to the cells' mean r²SCAN spectrum of independent electrons, raised by that much, where α is 30,000 to 200,000 cm⁻¹. α first reaches 10,000 cm⁻¹ at 5.85 eV and 100,000 cm⁻¹ at 7.20 eV.", "The cells' own indices are 1.616, 1.640, 1.649, 1.604, and those cells' mean density is 2.942 g/cm³."]}, "run_times": ["melt and quench on the learned potential PET-MAD-S 1.6 (with VASP's single points, to correct its pressure), 6 runs (97 to 101 atoms): 4,642 to 6,395 s each on 4 vCPUs (AMD EPYC, Intel Xeon).", "r²SCAN+rVV10 relaxation in VASP, 6 runs (97 to 101 atoms): 400 to 614 s each on 16 vCPUs (AMD EPYC).", "r²SCAN response to a field in VASP, 4 runs (97 to 101 atoms): 885 to 1,581 s each on 16 vCPUs (AMD EPYC).", "r²SCAN+rVV10 force constants in VASP, 4 runs (97 to 101 atoms): 695 to 1,132 s each on 16 vCPUs (AMD EPYC, Intel Xeon).", "r²SCAN+rVV10 elastic constants in VASP, 6 runs (97 to 101 atoms): 1,272 to 2,320 s each on 16 vCPUs (AMD EPYC, Intel Xeon).", "HSE06 levels in VASP, 4 runs (97 to 101 atoms): 90 to 165 s each on 16 vCPUs (AMD EPYC).", "r²SCAN optical spectrum in VASP, 4 runs (97 to 101 atoms): 432 to 588 s each on 16 vCPUs (AMD EPYC)."]}